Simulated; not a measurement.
{"material": "amorphous Ga₀.₉Er₀.₁O₁.₀₉N₀.₂₇ on GaN", "family": "amorphous insulators on GaN and silicon carbide", "design": {"channel": "GaN", "host": "Ga", "guest": "Er", "share": 0.1, "nitrogen": 0.2}, "what": "one periodic stack of amorphous Ga₀.₉Er₀.₁O₁.₀₉N₀.₂₇ and GaN(0001), with two interfaces", "formula": "Er6Ga171H18N137O69", "method": "Quenched from the melt with the learned potential PET-MAD, and partly relaxed in r²SCAN (our DFT code) with the channel's inner planes held. The barriers use this stack's line-up, HSE06 edges for the channel, and dielectric-dependent PBE0 edges for the vibrating glass. The channel is two mirrored halves, whose backs are capped with hydrogen and face each other across a gap.", "check_against_measurements": {"summary": "Barriers for holes were compared with 18 photoemission values from three groups, mostly of simple oxides on GaN. A change of insulator within one group's values was 0.63 eV off, against 1.03 eV for predicting no change, but among the metal oxides alone it was hardly better than predicting no change. Barriers for electrons failed the same check (1.6 eV off, no better than no change), and oxynitrides, the interface's own dipole and the other properties are unchecked.", "properties": {"barrier for holes": {"bar": "missed, with an error in a change of 0.63 eV, where 0.5 was allowed and predicting no change gives 1.03", "least_change_taken_as_resolved": "0.65 eV"}}, "failed": {"barrier for electrons": "an error in a change of 1.63 eV, against a bar of 0.50 and 1.60 for predicting no change"}}, "known_limit": "Against 12 measured cases on GaN and SiC, ten of this method's conduction edges were within about 0.8 eV, as often high as low. MgO's was about 3 eV too low, and that of an oxide of Al and Ti 1.5 eV too high. So a change in the barrier for electrons between insulators was no better than predicting none. Where our DFT code holds a lanthanide's 4f shell in the core, it uses pslibrary's PAW files with an added f projector. That projector was set by agreement with VASP, so a repeat in VASP isn't wholly independent.", "caveats": ["The learned potential treated Er as Y. DFT has Er with its 4f shell in the core, so the edges leave out any 4f levels.", "By our own rule, a cell is partly crystallised if its cations' strongest Bragg peak is over half a perfect crystal's. Glassy ones have 0.15 to 0.4 of it, and some lie between.", "The hybrid's gaps of these glasses can miss those of real films by about 2 eV either way. Silica's is 9.9 eV against a measured 8.9 (Afanas'ev and Stesmans, 2000), and MgO's barriers on GaN are 2.3 eV for holes and 0.1 for electrons, against a measured 1.2 and 2.8 (Supardan and colleagues, 2019)."], "against_photoemission": "This very pair wasn't compared. In the check's Ga₂O₃ on GaN, the insulator's conduction edge over the channel's valence edge is 0.38 eV below one group's measured value, and the barrier for holes is within 0.1 eV of one group's measured value. Nitrogen moves the valence edge, and this design may miss by another amount.", "quench_ps": 13.8, "partly_crystallised": false, "strongest_bragg_peak_of_the_cations": 0.228, "barriers_ev": {"electrons": 0.311, "holes": 0.425}, "r2scan_gap_at_one_k_point_ev": 1.915, "largest_force_left_ev_angstrom": 0.106, "structure_from_learned_potential": {"lattice_angstrom": [[9.567, 5.524, 0.0], [-9.567, 5.524, 0.0], [0.0, 0.0, 48.176]], "sites_fractional": [["Ga", 0.0034, 0.4964, 0.5813], ["Ga", 0.1759, 0.8365, 0.5805], ["Ga", 0.9996, 0.9945, 0.5844], ["Ga", 0.1705, 0.3243, 0.5852], ["Ga", 0.3332, 0.66, 0.581], ["Ga", 0.338, 0.1647, 0.5814], ["Ga", 0.5097, 0.4954, 0.5832], ["Ga", 0.6706, 0.8264, 0.5794], ["Ga", 0.504, 0.9972, 0.5842], ["Ga", 0.671, 0.3287, 0.5821], ["Ga", 0.8396, 0.6612, 0.5792], ["Ga", 0.8382, 0.1635, 0.5828], ["N", 0.1688, 0.6656, 0.5682], ["N", 0.3412, 0.9998, 0.5684], ["N", 0.1657, 0.1593, 0.57], ["N", 0.3375, 0.4918, 0.5703], ["N", 0.5017, 0.8296, 0.5693], ["N", 0.505, 0.3285, 0.5683], ["N", 0.6716, 0.6594, 0.5676], ["N", 0.8375, 0.9977, 0.5691], ["N", 0.6711, 0.1616, 0.5696], ["N", 0.8369, 0.493, 0.5678], ["N", 0.0052, 0.8341, 0.5693], ["N", 0.0061, 0.3299, 0.5699], ["Ga", 0.1667, 0.6665, 0.528], ["Ga", 0.335, 0.0005, 0.5283], ["Ga", 0.1661, 0.1658, 0.5291], ["Ga", 0.3338, 0.4979, 0.5292], ["Ga", 0.4997, 0.8335, 0.5286], ["Ga", 0.5009, 0.333, 0.5284], ["Ga", 0.6664, 0.6648, 0.5277], ["Ga", 0.8346, 0.0004, 0.5285], ["Ga", 0.6669, 0.1658, 0.5289], ["Ga", 0.8334, 0.4983, 0.5278], ["Ga", 0.0009, 0.8346, 0.5284], ["Ga", 0.0011, 0.3327, 0.529], ["N", 0.0, 0.5, 0.5152], ["N", 0.1667, 0.8333, 0.5152], ["N", 0.0, 0.0, 0.5152], ["N", 0.1667, 0.3333, 0.5152], ["N", 0.3333, 0.6667, 0.5152], ["N", 0.3333, 0.1667, 0.5152], ["N", 0.5, 0.5, 0.5152], ["N", 0.6667, 0.8333, 0.5152], ["N", 0.5, 0.0, 0.5152], ["N", 0.6667, 0.3333, 0.5152], ["N", 0.8333, 0.6667, 0.5152], ["N", 0.8333, 0.1667, 0.5152], ["Ga", 0.0, 0.5, 0.4746], ["Ga", 0.1667, 0.8333, 0.4746], ["Ga", 0.0, 0.0, 0.4746], ["Ga", 0.1667, 0.3333, 0.4746], ["Ga", 0.3333, 0.6667, 0.4746], ["Ga", 0.3333, 0.1667, 0.4746], ["Ga", 0.5, 0.5, 0.4746], ["Ga", 0.6667, 0.8333, 0.4746], ["Ga", 0.5, 0.0, 0.4746], ["Ga", 0.6667, 0.3333, 0.4746], ["Ga", 0.8333, 0.6667, 0.4746], ["Ga", 0.8333, 0.1667, 0.4746], ["N", 0.1667, 0.6667, 0.4613], ["N", 0.3333, 1.0, 0.4613], ["N", 0.1667, 0.1667, 0.4613], ["N", 0.3333, 0.5, 0.4613], ["N", 0.5, 0.8333, 0.4613], ["N", 0.5, 0.3333, 0.4613], ["N", 0.6667, 0.6667, 0.4613], ["N", 0.8333, 1.0, 0.4613], ["N", 0.6667, 0.1667, 0.4613], ["N", 0.8333, 0.5, 0.4613], ["N", 0.0, 0.8333, 0.4613], ["N", 1.0, 0.3333, 0.4613], ["Ga", 0.1667, 0.6667, 0.4207], ["Ga", 0.3333, 1.0, 0.4207], ["Ga", 0.1667, 0.1667, 0.4207], ["Ga", 0.3333, 0.5, 0.4207], ["Ga", 0.5, 0.8333, 0.4207], ["Ga", 0.5, 0.3333, 0.4207], ["Ga", 0.6667, 0.6667, 0.4207], ["Ga", 0.8333, 1.0, 0.4207], ["Ga", 0.6667, 0.1667, 0.4207], ["Ga", 0.8333, 0.5, 0.4207], ["Ga", 0.0, 0.8333, 0.4207], ["Ga", 1.0, 0.3333, 0.4207], ["N", 0.0, 0.5, 0.4074], ["N", 0.1667, 0.8333, 0.4074], ["N", 0.0, 0.0, 0.4074], ["N", 0.1667, 0.3333, 0.4074], ["N", 0.3333, 0.6667, 0.4074], ["N", 0.3333, 0.1667, 0.4074], ["N", 0.5, 0.5, 0.4074], ["N", 0.6667, 0.8333, 0.4074], ["N", 0.5, 0.0, 0.4074], ["N", 0.6667, 0.3333, 0.4074], ["N", 0.8333, 0.6667, 0.4074], ["N", 0.8333, 0.1667, 0.4074], ["Ga", 0.0, 0.5, 0.3668], ["Ga", 0.1667, 0.8333, 0.3668], ["Ga", 0.0, 0.0, 0.3668], ["Ga", 0.1667, 0.3333, 0.3668], ["Ga", 0.3333, 0.6667, 0.3668], ["Ga", 0.3333, 0.1667, 0.3668], ["Ga", 0.5, 0.5, 0.3668], ["Ga", 0.6667, 0.8333, 0.3668], ["Ga", 0.5, 0.0, 0.3668], ["Ga", 0.6667, 0.3333, 0.3668], ["Ga", 0.8333, 0.6667, 0.3668], ["Ga", 0.8333, 0.1667, 0.3668], ["N", 0.1667, 0.6667, 0.3535], ["N", 0.3333, 1.0, 0.3535], ["N", 0.1667, 0.1667, 0.3535], ["N", 0.3333, 0.5, 0.3535], ["N", 0.5, 0.8333, 0.3535], ["N", 0.5, 0.3333, 0.3535], ["N", 0.6667, 0.6667, 0.3535], ["N", 0.8333, 1.0, 0.3535], ["N", 0.6667, 0.1667, 0.3535], ["N", 0.8333, 0.5, 0.3535], ["N", 0.0, 0.8333, 0.3535], ["N", 1.0, 0.3333, 0.3535], ["H", 0.3333, 1.0, 0.3323], ["H", 0.1667, 0.1667, 0.3323], ["H", 0.3333, 0.5, 0.3323], ["H", 0.5, 0.8333, 0.3323], ["H", 0.6667, 0.6667, 0.3323], ["H", 0.6667, 0.1667, 0.3323], ["H", 0.8333, 0.5, 0.3323], ["H", 0.0, 0.8333, 0.3323], ["H", 1.0, 0.3333, 0.3323], ["Ga", 0.0001, 0.5017, 0.0011], ["Ga", 0.1667, 0.8368, 0.0017], ["Ga", 0.9967, 0.0044, 0.9987], ["Ga", 0.1599, 0.3313, 0.0007], ["Ga", 0.3337, 0.6682, 0.0008], ["Ga", 0.3317, 0.1721, 0.9996], ["Ga", 0.5015, 0.5015, 0.9994], ["Ga", 0.6635, 0.8343, 0.0015], ["Ga", 0.4985, 0.0073, 1.0], ["Ga", 0.6719, 0.3385, 0.9995], ["Ga", 0.8305, 0.6643, 0.9984], ["Ga", 0.8277, 0.1663, 0.002], ["N", 0.1675, 0.6687, 0.0137], ["N", 0.3323, 0.0054, 0.0136], ["N", 0.164, 0.1672, 0.0133], ["N", 0.3324, 0.4992, 0.0125], ["N", 0.4977, 0.8384, 0.0132], ["N", 0.5022, 0.3355, 0.0124], ["N", 0.6662, 0.6673, 0.0129], ["N", 0.8308, 0.0005, 0.014], ["N", 0.6635, 0.1699, 0.0141], ["N", 0.8352, 0.5043, 0.0137], ["N", 0.9961, 0.8342, 0.0127], ["N", 0.9958, 0.3335, 0.0139], ["Ga", 0.1668, 0.6669, 0.0542], ["Ga", 0.3336, 0.0011, 0.054], ["Ga", 0.1661, 0.166, 0.0538], ["Ga", 0.3336, 0.4997, 0.0536], ["Ga", 0.4998, 0.8345, 0.054], ["Ga", 0.5005, 0.3334, 0.0534], ["Ga", 0.6672, 0.6664, 0.0537], ["Ga", 0.8339, 0.0, 0.0542], ["Ga", 0.666, 0.1672, 0.0542], ["Ga", 0.8335, 0.5008, 0.054], ["Ga", 0.9988, 0.8334, 0.0535], ["Ga", 0.9996, 0.3334, 0.0544], ["N", 0.0, 0.5, 0.0672], ["N", 0.1667, 0.8333, 0.0672], ["N", 0.0, 0.0, 0.0672], ["N", 0.1667, 0.3333, 0.0672], ["N", 0.3333, 0.6667, 0.0672], ["N", 0.3333, 0.1667, 0.0672], ["N", 0.5, 0.5, 0.0672], ["N", 0.6667, 0.8333, 0.0672], ["N", 0.5, 0.0, 0.0672], ["N", 0.6667, 0.3333, 0.0672], ["N", 0.8333, 0.6667, 0.0672], ["N", 0.8333, 0.1667, 0.0672], ["Ga", 0.0, 0.5, 0.1078], ["Ga", 0.1667, 0.8333, 0.1078], ["Ga", 0.0, 0.0, 0.1078], ["Ga", 0.1667, 0.3333, 0.1078], ["Ga", 0.3333, 0.6667, 0.1078], ["Ga", 0.3333, 0.1667, 0.1078], ["Ga", 0.5, 0.5, 0.1078], ["Ga", 0.6667, 0.8333, 0.1078], ["Ga", 0.5, 0.0, 0.1078], ["Ga", 0.6667, 0.3333, 0.1078], ["Ga", 0.8333, 0.6667, 0.1078], ["Ga", 0.8333, 0.1667, 0.1078], ["N", 0.1667, 0.6667, 0.1211], ["N", 0.3333, 1.0, 0.1211], ["N", 0.1667, 0.1667, 0.1211], ["N", 0.3333, 0.5, 0.1211], ["N", 0.5, 0.8333, 0.1211], ["N", 0.5, 0.3333, 0.1211], ["N", 0.6667, 0.6667, 0.1211], ["N", 0.8333, 1.0, 0.1211], ["N", 0.6667, 0.1667, 0.1211], ["N", 0.8333, 0.5, 0.1211], ["N", 0.0, 0.8333, 0.1211], ["N", 1.0, 0.3333, 0.1211], ["Ga", 0.1667, 0.6667, 0.1617], ["Ga", 0.3333, 1.0, 0.1617], ["Ga", 0.1667, 0.1667, 0.1617], ["Ga", 0.3333, 0.5, 0.1617], ["Ga", 0.5, 0.8333, 0.1617], ["Ga", 0.5, 0.3333, 0.1617], ["Ga", 0.6667, 0.6667, 0.1617], ["Ga", 0.8333, 1.0, 0.1617], ["Ga", 0.6667, 0.1667, 0.1617], ["Ga", 0.8333, 0.5, 0.1617], ["Ga", 0.0, 0.8333, 0.1617], ["Ga", 1.0, 0.3333, 0.1617], ["N", 0.0, 0.5, 0.175], ["N", 0.1667, 0.8333, 0.175], ["N", 0.0, 0.0, 0.175], ["N", 0.1667, 0.3333, 0.175], ["N", 0.3333, 0.6667, 0.175], ["N", 0.3333, 0.1667, 0.175], ["N", 0.5, 0.5, 0.175], ["N", 0.6667, 0.8333, 0.175], ["N", 0.5, 0.0, 0.175], ["N", 0.6667, 0.3333, 0.175], ["N", 0.8333, 0.6667, 0.175], ["N", 0.8333, 0.1667, 0.175], ["Ga", 0.0, 0.5, 0.2156], ["Ga", 0.1667, 0.8333, 0.2156], ["Ga", 0.0, 0.0, 0.2156], ["Ga", 0.1667, 0.3333, 0.2156], ["Ga", 0.3333, 0.6667, 0.2156], ["Ga", 0.3333, 0.1667, 0.2156], ["Ga", 0.5, 0.5, 0.2156], ["Ga", 0.6667, 0.8333, 0.2156], ["Ga", 0.5, 0.0, 0.2156], ["Ga", 0.6667, 0.3333, 0.2156], ["Ga", 0.8333, 0.6667, 0.2156], ["Ga", 0.8333, 0.1667, 0.2156], ["N", 0.1667, 0.6667, 0.2289], ["N", 0.3333, 1.0, 0.2289], ["N", 0.1667, 0.1667, 0.2289], ["N", 0.3333, 0.5, 0.2289], ["N", 0.5, 0.8333, 0.2289], ["N", 0.5, 0.3333, 0.2289], ["N", 0.6667, 0.6667, 0.2289], ["N", 0.8333, 1.0, 0.2289], ["N", 0.6667, 0.1667, 0.2289], ["N", 0.8333, 0.5, 0.2289], ["N", 0.0, 0.8333, 0.2289], ["N", 1.0, 0.3333, 0.2289], ["H", 0.3333, 1.0, 0.2501], ["H", 0.1667, 0.1667, 0.2501], ["H", 0.3333, 0.5, 0.2501], ["H", 0.5, 0.8333, 0.2501], ["H", 0.6667, 0.6667, 0.2501], ["H", 0.6667, 0.1667, 0.2501], ["H", 0.8333, 0.5, 0.2501], ["H", 0.0, 0.8333, 0.2501], ["H", 1.0, 0.3333, 0.2501], ["O", 0.6771, 0.1209, 0.8287], ["N", 0.4394, 0.4255, 0.7601], ["O", 0.2579, 0.6984, 0.8075], ["O", 0.5594, 0.6652, 0.9159], ["Ga", 0.4699, 0.3612, 0.7249], ["Ga", 0.6083, 0.337, 0.8873], ["N", 0.1631, 0.3133, 0.626], ["O", 0.0256, 0.5134, 0.9623], ["O", 0.9499, 0.858, 0.8174], ["O", 0.2505, 0.9354, 0.8226], ["N", 0.5062, 0.0044, 0.6243], ["Ga", 0.0169, 0.5348, 0.687], ["Ga", 0.8121, 0.5779, 0.7253], ["O", 0.7218, 0.4922, 0.9134], ["O", 0.0142, 0.5014, 0.7709], ["Ga", 0.0273, 0.9073, 0.7441], ["O", 0.6979, 0.8149, 0.8603], ["Ga", 0.7031, 0.9677, 0.8405], ["Ga", 0.3786, 0.3522, 0.8642], ["Ga", 0.1735, 0.4854, 0.6346], ["N", 0.8377, 0.6556, 0.957], ["N", 0.968, 0.3452, 0.8193], ["O", 0.0311, 0.44, 0.8688], ["N", 0.3312, 0.9084, 0.7253], ["Ga", 0.9097, 0.4591, 0.8435], ["Ga", 0.6714, 0.1876, 0.9446], ["Ga", 0.2049, 0.7094, 0.9445], ["Ga", 0.5598, 0.1488, 0.76], ["N", 0.9543, 0.6205, 0.8221], ["O", 0.8839, 0.3188, 0.9216], ["O", 0.1454, 0.4847, 0.6728], ["O", 0.5392, 0.4667, 0.6198], ["Ga", 0.6746, 0.2918, 0.6957], ["Ga", 0.8149, 0.9941, 0.9472], ["O", 0.4938, 0.048, 0.9615], ["O", 0.32, 0.646, 0.6192], ["O", 0.0299, 0.68, 0.6692], ["Ga", 0.459, 0.8524, 0.7152], ["O", 0.8988, 0.9515, 0.7588], ["Ga", 0.328, 0.5924, 0.6894], ["Ga", 0.7052, 0.4983, 0.6369], ["Ga", 0.5323, 0.6217, 0.7433], ["N", 0.0993, 0.8019, 0.7669], ["O", 0.1381, 0.315, 0.9627], ["O", 0.9709, 0.7526, 0.7199], ["O", 0.8251, 0.0242, 0.8069], ["O", 0.441, 0.0005, 0.782], ["O", 0.3995, 0.8325, 0.9198], ["O", 0.2028, 0.4619, 0.9159], ["Ga", 0.5318, 0.6829, 0.8774], ["O", 0.1356, 0.593, 0.7191], ["Ga", 0.6604, 0.5871, 0.9364], ["Ga", 0.608, 0.4471, 0.7818], ["Ga", 0.769, 0.0514, 0.6886], ["N", 0.9726, 0.9886, 0.9591], ["O", 0.3552, 0.6589, 0.8714], ["Ga", 0.7832, 0.1605, 0.8964], ["N", 0.1691, 0.8482, 0.9617], ["O", 0.5204, 0.8275, 0.8265], ["Er", 0.3236, 0.3576, 0.9352], ["O", 0.6101, 0.3955, 0.6708], ["Ga", 0.1512, 0.7598, 0.7307], ["Ga", 0.6019, 0.5886, 0.6813], ["Ga", 0.3177, 0.02, 0.947], ["O", 0.5083, 0.539, 0.8542], ["O", 0.1852, 0.8495, 0.6198], ["Ga", 0.1194, 0.8042, 0.8931], ["Ga", 0.9788, 0.0063, 0.797], ["Ga", 0.5049, 0.7731, 0.9382], ["O", 0.6665, 0.7935, 0.6163], ["O", 0.8659, 0.6466, 0.617], ["O", 0.9675, 0.9868, 0.6252], ["O", 0.393, 0.7846, 0.6799], ["O", 0.9867, 0.8063, 0.8711], ["Ga", 0.9922, 0.836, 0.9531], ["Ga", 0.8132, 0.1903, 0.8019], ["Ga", 0.0333, 0.2855, 0.8522], ["Ga", 0.6784, 0.1657, 0.6375], ["O", 0.4435, 0.3541, 0.901], ["O", 0.7524, 0.4436, 0.8603], ["Er", 0.3773, 0.3207, 0.6517], ["O", 0.4732, 0.2588, 0.8552], ["O", 0.2615, 0.4665, 0.7941], ["Ga", 0.9939, 0.1607, 0.6404], ["Ga", 0.8772, 0.5132, 0.9359], ["O", 0.3355, 0.0911, 0.6703], ["Er", 0.7735, 0.6585, 0.845], ["O", 0.5902, 0.2772, 0.7887], ["O", 0.3339, 0.1574, 0.6192], ["O", 0.8382, 0.1593, 0.6222], ["N", 0.6306, 0.5602, 0.7184], ["N", 0.7029, 0.1654, 0.6757], ["Ga", 0.1213, 0.5063, 0.8015], ["Ga", 0.0737, 0.8092, 0.8364], ["Ga", 0.7243, 0.9508, 0.7587], ["O", 0.9807, 0.1446, 0.6816], ["Ga", 0.451, 0.9942, 0.898], ["O", 0.6523, 0.8337, 0.9628], ["Ga", 0.3444, 0.0123, 0.6368], ["O", 0.7197, 0.3541, 0.9621], ["O", 0.0998, 0.3119, 0.7379], ["Ga", 0.3375, 0.0611, 0.7079], ["O", 0.1823, 0.7408, 0.8631], ["N", 0.0747, 0.6426, 0.915], ["N", 0.4394, 0.5593, 0.6649], ["O", 0.7295, 0.1284, 0.766], ["O", 0.0325, 0.519, 0.62], ["O", 0.317, 0.311, 0.6997], ["Ga", 0.3523, 0.7909, 0.8453], ["Er", 0.4779, 0.1141, 0.826], ["Ga", 0.8064, 0.8346, 0.6417], ["O", 0.7605, 0.6693, 0.6599], ["O", 0.1588, 0.0592, 0.7227], ["O", 0.338, 0.6762, 0.962], ["O", 0.5955, 0.7662, 0.7689], ["N", 0.8584, 0.4324, 0.7121], ["O", 0.5066, 0.4985, 0.9606], ["O", 0.276, 0.9801, 0.9087], ["Er", 0.5052, 0.7954, 0.643], ["O", 0.1966, 0.2899, 0.8573], ["Ga", 0.0076, 0.422, 0.7372], ["O", 0.8646, 0.1329, 0.8658], ["Ga", 0.0373, 0.6834, 0.6327], ["O", 0.458, 0.9682, 0.8615], ["Ga", 0.2394, 0.3226, 0.7718], ["Ga", 0.0514, 0.383, 0.9401], ["Ga", 0.1751, 0.5762, 0.8892], ["Ga", 0.2632, 0.8608, 0.7888], ["O", 0.64, 0.5786, 0.8074], ["O", 0.6597, 0.9522, 0.7212], ["Ga", 0.9512, 0.6314, 0.7838], ["O", 0.7853, 0.5511, 0.7637], ["O", 0.7248, 0.9951, 0.916], ["O", 0.7943, 0.1383, 0.9643], ["O", 0.4108, 0.6623, 0.7247], ["Er", 0.4772, 0.6364, 0.8078], ["O", 0.7224, 0.901, 0.6664], ["N", 0.6142, 0.1743, 0.9052], ["O", 0.3237, 0.1782, 0.9604], ["N", 0.5215, 0.217, 0.7242], ["O", 0.7033, 0.335, 0.6207], ["Ga", 0.1276, 0.205, 0.7096], ["O", 0.149, 0.1494, 0.7861]]}, "structure_after_r2scan": {"lattice_angstrom": [[9.567, 5.524, 0.0], [-9.567, 5.524, 0.0], [0.0, 0.0, 48.176]], "sites_fractional": [["Ga", 0.0023, 0.4962, 0.5816], ["Ga", 0.1743, 0.8362, 0.581], ["Ga", 0.9976, 0.9941, 0.5848], ["Ga", 0.1689, 0.3241, 0.5856], ["Ga", 0.3322, 0.66, 0.5814], ["Ga", 0.3368, 0.1648, 0.5818], ["Ga", 0.5073, 0.4946, 0.5834], ["Ga", 0.6685, 0.8261, 0.5799], ["Ga", 0.5019, 0.9969, 0.5845], ["Ga", 0.6698, 0.3286, 0.5824], ["Ga", 0.8378, 0.6607, 0.5795], ["Ga", 0.8365, 0.1633, 0.5831], ["N", 0.1679, 0.6656, 0.5684], ["N", 0.3393, 0.9995, 0.5686], ["N", 0.1643, 0.1589, 0.5703], ["N", 0.3361, 0.4918, 0.5704], ["N", 0.5002, 0.8293, 0.5694], ["N", 0.504, 0.3284, 0.5684], ["N", 0.6701, 0.6593, 0.5679], ["N", 0.836, 0.9974, 0.5693], ["N", 0.6697, 0.1615, 0.5698], ["N", 0.8358, 0.4927, 0.5679], ["N", 0.0035, 0.8338, 0.5695], ["N", 0.0047, 0.3296, 0.57], ["Ga", 0.1667, 0.6666, 0.5282], ["Ga", 0.3349, 0.0005, 0.5284], ["Ga", 0.1658, 0.1658, 0.5293], ["Ga", 0.3335, 0.4979, 0.5294], ["Ga", 0.4995, 0.8336, 0.5288], ["Ga", 0.5008, 0.333, 0.5285], ["Ga", 0.6662, 0.6648, 0.5279], ["Ga", 0.8345, 0.0005, 0.5287], ["Ga", 0.6668, 0.1658, 0.5291], ["Ga", 0.8334, 0.4982, 0.5279], ["Ga", 0.0008, 0.8347, 0.5286], ["Ga", 0.001, 0.3327, 0.5291], ["N", 0.0, 0.5, 0.5152], ["N", 0.1667, 0.8333, 0.5152], ["N", 0.0, 0.0, 0.5152], ["N", 0.1667, 0.3333, 0.5152], ["N", 0.3333, 0.6667, 0.5152], ["N", 0.3333, 0.1667, 0.5152], ["N", 0.5, 0.5, 0.5152], ["N", 0.6667, 0.8333, 0.5152], ["N", 0.5, 0.0, 0.5152], ["N", 0.6667, 0.3333, 0.5152], ["N", 0.8333, 0.6667, 0.5152], ["N", 0.8333, 0.1667, 0.5152], ["Ga", 0.0, 0.5, 0.4746], ["Ga", 0.1667, 0.8333, 0.4746], ["Ga", 0.0, 0.0, 0.4746], ["Ga", 0.1667, 0.3333, 0.4746], ["Ga", 0.3333, 0.6667, 0.4746], ["Ga", 0.3333, 0.1667, 0.4746], ["Ga", 0.5, 0.5, 0.4746], ["Ga", 0.6667, 0.8333, 0.4746], ["Ga", 0.5, 0.0, 0.4746], ["Ga", 0.6667, 0.3333, 0.4746], ["Ga", 0.8333, 0.6667, 0.4746], ["Ga", 0.8333, 0.1667, 0.4746], ["N", 0.1667, 0.6667, 0.4613], ["N", 0.3333, 1.0, 0.4613], ["N", 0.1667, 0.1667, 0.4613], ["N", 0.3333, 0.5, 0.4613], ["N", 0.5, 0.8333, 0.4613], ["N", 0.5, 0.3333, 0.4613], ["N", 0.6667, 0.6667, 0.4613], ["N", 0.8333, 1.0, 0.4613], ["N", 0.6667, 0.1667, 0.4613], ["N", 0.8333, 0.5, 0.4613], ["N", 0.0, 0.8333, 0.4613], ["N", 1.0, 0.3333, 0.4613], ["Ga", 0.1667, 0.6667, 0.4207], ["Ga", 0.3333, 1.0, 0.4207], ["Ga", 0.1667, 0.1667, 0.4207], ["Ga", 0.3333, 0.5, 0.4207], ["Ga", 0.5, 0.8333, 0.4207], ["Ga", 0.5, 0.3333, 0.4207], ["Ga", 0.6667, 0.6667, 0.4207], ["Ga", 0.8333, 1.0, 0.4207], ["Ga", 0.6667, 0.1667, 0.4207], ["Ga", 0.8333, 0.5, 0.4207], ["Ga", 0.0, 0.8333, 0.4207], ["Ga", 1.0, 0.3333, 0.4207], ["N", 0.0, 0.5, 0.4074], ["N", 0.1667, 0.8333, 0.4074], ["N", 0.0, 0.0, 0.4074], ["N", 0.1667, 0.3333, 0.4074], ["N", 0.3333, 0.6667, 0.4074], ["N", 0.3333, 0.1667, 0.4074], ["N", 0.5, 0.5, 0.4074], ["N", 0.6667, 0.8333, 0.4074], ["N", 0.5, 0.0, 0.4074], ["N", 0.6667, 0.3333, 0.4074], ["N", 0.8333, 0.6667, 0.4074], ["N", 0.8333, 0.1667, 0.4074], ["Ga", 0.0, 0.5, 0.3668], ["Ga", 0.1667, 0.8333, 0.3668], ["Ga", 0.0, 0.0, 0.3668], ["Ga", 0.1667, 0.3333, 0.3668], ["Ga", 0.3333, 0.6667, 0.3668], ["Ga", 0.3333, 0.1667, 0.3668], ["Ga", 0.5, 0.5, 0.3668], ["Ga", 0.6667, 0.8333, 0.3668], ["Ga", 0.5, 0.0, 0.3668], ["Ga", 0.6667, 0.3333, 0.3668], ["Ga", 0.8333, 0.6667, 0.3668], ["Ga", 0.8333, 0.1667, 0.3668], ["N", 0.1667, 0.6667, 0.3535], ["N", 0.3333, 1.0, 0.3535], ["N", 0.1667, 0.1667, 0.3535], ["N", 0.3333, 0.5, 0.3535], ["N", 0.5, 0.8333, 0.3535], ["N", 0.5, 0.3333, 0.3535], ["N", 0.6667, 0.6667, 0.3535], ["N", 0.8333, 1.0, 0.3535], ["N", 0.6667, 0.1667, 0.3535], ["N", 0.8333, 0.5, 0.3535], ["N", 0.0, 0.8333, 0.3535], ["N", 1.0, 0.3333, 0.3535], ["H", 0.3333, 1.0, 0.3323], ["H", 0.1667, 0.1667, 0.3323], ["H", 0.3333, 0.5, 0.3323], ["H", 0.5, 0.8333, 0.3323], ["H", 0.6667, 0.6667, 0.3323], ["H", 0.6667, 0.1667, 0.3323], ["H", 0.8333, 0.5, 0.3323], ["H", 0.0, 0.8333, 0.3323], ["H", 1.0, 0.3333, 0.3323], ["Ga", 0.9973, 0.5022, 0.0007], ["Ga", 0.1663, 0.8394, 0.0013], ["Ga", 0.9956, 0.0079, 0.9985], ["Ga", 0.1586, 0.3341, 0.0004], ["Ga", 0.3332, 0.6717, 0.9995], ["Ga", 0.3307, 0.1759, 0.9994], ["Ga", 0.5, 0.5041, 0.9993], ["Ga", 0.6611, 0.8357, 0.0014], ["Ga", 0.4975, 0.0113, 0.9995], ["Ga", 0.6702, 0.341, 0.9994], ["Ga", 0.8293, 0.668, 0.9987], ["Ga", 0.8252, 0.1678, 0.0023], ["N", 0.166, 0.6702, 0.0131], ["N", 0.3313, 0.0084, 0.0135], ["N", 0.1631, 0.1702, 0.0133], ["N", 0.3313, 0.5027, 0.0123], ["N", 0.4965, 0.8415, 0.013], ["N", 0.501, 0.3384, 0.0125], ["N", 0.6646, 0.6694, 0.0131], ["N", 0.8293, 0.002, 0.0141], ["N", 0.6618, 0.1727, 0.0143], ["N", 0.834, 0.5069, 0.0136], ["N", 0.996, 0.8375, 0.0127], ["N", 0.9942, 0.3349, 0.014], ["Ga", 0.1668, 0.6671, 0.0538], ["Ga", 0.3335, 0.0015, 0.0538], ["Ga", 0.166, 0.1664, 0.0537], ["Ga", 0.3333, 0.5003, 0.0533], ["Ga", 0.4994, 0.8349, 0.0537], ["Ga", 0.5003, 0.3337, 0.0533], ["Ga", 0.6668, 0.6666, 0.0537], ["Ga", 0.8336, 0.0001, 0.0541], ["Ga", 0.6655, 0.1673, 0.0542], ["Ga", 0.8334, 0.501, 0.0538], ["Ga", 0.9988, 0.8338, 0.0533], ["Ga", 0.9995, 0.3336, 0.0542], ["N", 0.0, 0.5, 0.0672], ["N", 0.1667, 0.8333, 0.0672], ["N", 0.0, 0.0, 0.0672], ["N", 0.1667, 0.3333, 0.0672], ["N", 0.3333, 0.6667, 0.0672], ["N", 0.3333, 0.1667, 0.0672], ["N", 0.5, 0.5, 0.0672], ["N", 0.6667, 0.8333, 0.0672], ["N", 0.5, 0.0, 0.0672], ["N", 0.6667, 0.3333, 0.0672], ["N", 0.8333, 0.6667, 0.0672], ["N", 0.8333, 0.1667, 0.0672], ["Ga", 0.0, 0.5, 0.1078], ["Ga", 0.1667, 0.8333, 0.1078], ["Ga", 0.0, 0.0, 0.1078], ["Ga", 0.1667, 0.3333, 0.1078], ["Ga", 0.3333, 0.6667, 0.1078], ["Ga", 0.3333, 0.1667, 0.1078], ["Ga", 0.5, 0.5, 0.1078], ["Ga", 0.6667, 0.8333, 0.1078], ["Ga", 0.5, 0.0, 0.1078], ["Ga", 0.6667, 0.3333, 0.1078], ["Ga", 0.8333, 0.6667, 0.1078], ["Ga", 0.8333, 0.1667, 0.1078], ["N", 0.1667, 0.6667, 0.1211], ["N", 0.3333, 1.0, 0.1211], ["N", 0.1667, 0.1667, 0.1211], ["N", 0.3333, 0.5, 0.1211], ["N", 0.5, 0.8333, 0.1211], ["N", 0.5, 0.3333, 0.1211], ["N", 0.6667, 0.6667, 0.1211], ["N", 0.8333, 1.0, 0.1211], ["N", 0.6667, 0.1667, 0.1211], ["N", 0.8333, 0.5, 0.1211], ["N", 0.0, 0.8333, 0.1211], ["N", 1.0, 0.3333, 0.1211], ["Ga", 0.1667, 0.6667, 0.1617], ["Ga", 0.3333, 1.0, 0.1617], ["Ga", 0.1667, 0.1667, 0.1617], ["Ga", 0.3333, 0.5, 0.1617], ["Ga", 0.5, 0.8333, 0.1617], ["Ga", 0.5, 0.3333, 0.1617], ["Ga", 0.6667, 0.6667, 0.1617], ["Ga", 0.8333, 1.0, 0.1617], ["Ga", 0.6667, 0.1667, 0.1617], ["Ga", 0.8333, 0.5, 0.1617], ["Ga", 0.0, 0.8333, 0.1617], ["Ga", 1.0, 0.3333, 0.1617], ["N", 0.0, 0.5, 0.175], ["N", 0.1667, 0.8333, 0.175], ["N", 0.0, 0.0, 0.175], ["N", 0.1667, 0.3333, 0.175], ["N", 0.3333, 0.6667, 0.175], ["N", 0.3333, 0.1667, 0.175], ["N", 0.5, 0.5, 0.175], ["N", 0.6667, 0.8333, 0.175], ["N", 0.5, 0.0, 0.175], ["N", 0.6667, 0.3333, 0.175], ["N", 0.8333, 0.6667, 0.175], ["N", 0.8333, 0.1667, 0.175], ["Ga", 0.0, 0.5, 0.2156], ["Ga", 0.1667, 0.8333, 0.2156], ["Ga", 0.0, 0.0, 0.2156], ["Ga", 0.1667, 0.3333, 0.2156], ["Ga", 0.3333, 0.6667, 0.2156], ["Ga", 0.3333, 0.1667, 0.2156], ["Ga", 0.5, 0.5, 0.2156], ["Ga", 0.6667, 0.8333, 0.2156], ["Ga", 0.5, 0.0, 0.2156], ["Ga", 0.6667, 0.3333, 0.2156], ["Ga", 0.8333, 0.6667, 0.2156], ["Ga", 0.8333, 0.1667, 0.2156], ["N", 0.1667, 0.6667, 0.2289], ["N", 0.3333, 1.0, 0.2289], ["N", 0.1667, 0.1667, 0.2289], ["N", 0.3333, 0.5, 0.2289], ["N", 0.5, 0.8333, 0.2289], ["N", 0.5, 0.3333, 0.2289], ["N", 0.6667, 0.6667, 0.2289], ["N", 0.8333, 1.0, 0.2289], ["N", 0.6667, 0.1667, 0.2289], ["N", 0.8333, 0.5, 0.2289], ["N", 0.0, 0.8333, 0.2289], ["N", 1.0, 0.3333, 0.2289], ["H", 0.3333, 1.0, 0.2501], ["H", 0.1667, 0.1667, 0.2501], ["H", 0.3333, 0.5, 0.2501], ["H", 0.5, 0.8333, 0.2501], ["H", 0.6667, 0.6667, 0.2501], ["H", 0.6667, 0.1667, 0.2501], ["H", 0.8333, 0.5, 0.2501], ["H", 0.0, 0.8333, 0.2501], ["H", 1.0, 0.3333, 0.2501], ["O", 0.6621, 0.1202, 0.8288], ["N", 0.4282, 0.4273, 0.7604], ["O", 0.245, 0.6997, 0.8084], ["O", 0.5536, 0.6688, 0.9152], ["Ga", 0.4606, 0.3627, 0.7253], ["Ga", 0.6004, 0.3435, 0.8874], ["N", 0.1615, 0.3139, 0.6264], ["O", 0.0053, 0.501, 0.9621], ["O", 0.9365, 0.863, 0.8182], ["O", 0.2378, 0.9406, 0.8229], ["N", 0.5033, 0.0032, 0.6246], ["Ga", 0.0104, 0.5352, 0.6877], ["Ga", 0.802, 0.5765, 0.7258], ["O", 0.7178, 0.4968, 0.9145], ["O", 0.0042, 0.5026, 0.7717], ["Ga", 0.0161, 0.907, 0.7442], ["O", 0.6866, 0.8134, 0.8599], ["Ga", 0.6889, 0.9654, 0.8397], ["Ga", 0.3644, 0.3508, 0.8643], ["Ga", 0.1726, 0.4865, 0.6352], ["N", 0.835, 0.6652, 0.9575], ["N", 0.9543, 0.3468, 0.8202], ["O", 0.0147, 0.4397, 0.8698], ["N", 0.3214, 0.9087, 0.7253], ["Ga", 0.898, 0.4645, 0.844], ["Ga", 0.671, 0.1948, 0.9439], ["Ga", 0.222, 0.7327, 0.9421], ["Ga", 0.5481, 0.1514, 0.7607], ["N", 0.9415, 0.6252, 0.8226], ["O", 0.8729, 0.2932, 0.9217], ["O", 0.1406, 0.4875, 0.6732], ["O", 0.533, 0.4654, 0.6201], ["Ga", 0.6655, 0.2916, 0.6964], ["Ga", 0.8108, 0.9957, 0.9479], ["O", 0.4903, 0.0571, 0.9614], ["O", 0.3193, 0.6472, 0.6195], ["O", 0.023, 0.679, 0.6694], ["Ga", 0.4501, 0.8539, 0.7152], ["O", 0.8871, 0.9506, 0.7589], ["Ga", 0.324, 0.5941, 0.6894], ["Ga", 0.6997, 0.4984, 0.6371], ["Ga", 0.5237, 0.6232, 0.7437], ["N", 0.0882, 0.8034, 0.7672], ["O", 0.1366, 0.3208, 0.9626], ["O", 0.9599, 0.752, 0.7202], ["O", 0.8089, 0.024, 0.8058], ["O", 0.4277, 0.0041, 0.7828], ["O", 0.3962, 0.8445, 0.9192], ["O", 0.1946, 0.4643, 0.916], ["Ga", 0.5194, 0.6807, 0.8767], ["O", 0.1263, 0.5949, 0.72], ["Ga", 0.6561, 0.5952, 0.9364], ["Ga", 0.5969, 0.4493, 0.7824], ["Ga", 0.7594, 0.051, 0.6892], ["N", 0.9726, 0.9956, 0.9587], ["O", 0.3435, 0.6615, 0.872], ["Ga", 0.7653, 0.1484, 0.8961], ["N", 0.1708, 0.8573, 0.9614], ["O", 0.5078, 0.8241, 0.8266], ["Er", 0.3224, 0.3715, 0.9355], ["O", 0.6022, 0.3963, 0.6709], ["Ga", 0.141, 0.7617, 0.7312], ["Ga", 0.5954, 0.586, 0.6813], ["Ga", 0.3154, 0.0323, 0.9468], ["O", 0.49, 0.5372, 0.853], ["O", 0.1821, 0.8496, 0.6202], ["Ga", 0.1074, 0.8062, 0.893], ["Ga", 0.9658, 0.0082, 0.7968], ["Ga", 0.5206, 0.7993, 0.9353], ["O", 0.6615, 0.7949, 0.6168], ["O", 0.8621, 0.6441, 0.6172], ["O", 0.9628, 0.9875, 0.6255], ["O", 0.3894, 0.7867, 0.6797], ["O", 0.9738, 0.8086, 0.8715], ["Ga", 0.9933, 0.8433, 0.9527], ["Ga", 0.7992, 0.1933, 0.8024], ["Ga", 0.0177, 0.2851, 0.8532], ["Ga", 0.6747, 0.1657, 0.6378], ["O", 0.4364, 0.3611, 0.9011], ["O", 0.7405, 0.4533, 0.8604], ["Er", 0.3725, 0.3203, 0.6519], ["O", 0.4591, 0.2572, 0.8555], ["O", 0.2506, 0.4682, 0.795], ["Ga", 0.9907, 0.1622, 0.6411], ["Ga", 0.8745, 0.5279, 0.9381], ["O", 0.3312, 0.0937, 0.6706], ["Er", 0.7646, 0.6644, 0.844], ["O", 0.5767, 0.2785, 0.7896], ["O", 0.3348, 0.1599, 0.6195], ["O", 0.8356, 0.1612, 0.6225], ["N", 0.6208, 0.5599, 0.7188], ["N", 0.6946, 0.166, 0.6761], ["Ga", 0.1097, 0.5066, 0.8023], ["Ga", 0.062, 0.8147, 0.8367], ["Ga", 0.7129, 0.9524, 0.76], ["O", 0.9738, 0.1458, 0.682], ["Ga", 0.4386, 0.0038, 0.8968], ["O", 0.6526, 0.8306, 0.9628], ["Ga", 0.3422, 0.0133, 0.6375], ["O", 0.7137, 0.3579, 0.962], ["O", 0.0927, 0.3142, 0.7383], ["Ga", 0.3296, 0.0633, 0.7083], ["O", 0.1697, 0.7425, 0.8634], ["N", 0.0714, 0.6497, 0.9162], ["N", 0.4341, 0.5599, 0.6648], ["O", 0.7166, 0.131, 0.7664], ["O", 0.0316, 0.5195, 0.6201], ["O", 0.3094, 0.3109, 0.6995], ["Ga", 0.3396, 0.79, 0.8454], ["Er", 0.4644, 0.1151, 0.8261], ["Ga", 0.8011, 0.8367, 0.6423], ["O", 0.7539, 0.67, 0.6599], ["O", 0.1493, 0.0589, 0.7229], ["O", 0.3435, 0.6898, 0.9611], ["O", 0.5826, 0.7663, 0.7696], ["N", 0.8496, 0.4321, 0.7125], ["O", 0.5038, 0.503, 0.9606], ["O", 0.2653, 0.9862, 0.9087], ["Er", 0.501, 0.795, 0.6434], ["O", 0.1806, 0.2882, 0.8585], ["Ga", 0.9989, 0.4245, 0.738], ["O", 0.8489, 0.125, 0.8656], ["Ga", 0.0337, 0.6827, 0.633], ["O", 0.4443, 0.9694, 0.8608], ["Ga", 0.2279, 0.3268, 0.7716], ["Ga", 0.0424, 0.3813, 0.9398], ["Ga", 0.1629, 0.5761, 0.8895], ["Ga", 0.2505, 0.8628, 0.7894], ["O", 0.6302, 0.5847, 0.8072], ["O", 0.651, 0.9535, 0.7219], ["Ga", 0.9405, 0.6326, 0.7842], ["O", 0.7743, 0.5489, 0.7641], ["O", 0.7007, 0.9801, 0.9176], ["O", 0.7809, 0.1315, 0.9652], ["O", 0.4032, 0.6635, 0.7247], ["Er", 0.4646, 0.6351, 0.8078], ["O", 0.715, 0.902, 0.6666], ["N", 0.6057, 0.1776, 0.9048], ["O", 0.3206, 0.1898, 0.9604], ["N", 0.5118, 0.2185, 0.7247], ["O", 0.6988, 0.3347, 0.621], ["Ga", 0.1205, 0.2062, 0.7098], ["O", 0.1343, 0.1543, 0.7865]]}, "definitions": "The barrier for holes is the channel's valence edge less the insulator's, and that for electrons is the insulator's conduction edge less the channel's. By our own rule, the glass's valence edge passes over one filled level for every 20 anions, which in oxides usually puts it 0.2 to 0.7 eV under the highest, and with nitrogen can put it further. Its conduction edge passes over up to as many empty levels that are spread over fewer than ten atoms.", "run_times": ["r²SCAN and HSE06 on the channel's crystal in our DFT code (4 atoms): 11 s on 16 vCPUs (Intel Xeon).", "melt, quench and vibrations of the glass with PET-MAD, 6 runs (123 atoms): 2,639 to 4,099 s each on 4 vCPUs (AMD EPYC).", "r²SCAN relaxation of the glass in our DFT code, 6 runs (123 atoms): 236 to 923 s each on 16 vCPUs (Intel Xeon).", "levels of the glass in our DFT code, once with HSE06 and twice with dielectric-dependent PBE0, 6 runs (123 atoms): 401 to 797 s each on 16 vCPUs (AMD EPYC, Intel Xeon).", "melt and quench of the insulator on the channel with PET-MAD, 10 runs (311 atoms): 807 to 2,038 s each on 16 vCPUs (AMD EPYC, Intel Xeon).", "r²SCAN relaxation of the stack in our DFT code, 10 runs (401 atoms): 485 to 1,051 s each on 16 vCPUs (AMD EPYC, Intel Xeon)."]}